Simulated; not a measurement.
{"material": "amorphous B₀.₉Si₀.₁O₁.₅₅ on GaN", "family": "amorphous insulators on GaN and silicon carbide", "design": {"channel": "GaN", "host": "B", "guest": "Si", "share": 0.1, "nitrogen": 0}, "what": "one periodic stack of amorphous B₀.₉Si₀.₁O₁.₅₅ and GaN(0001), with two interfaces", "formula": "Ga120B48H18N120O91Si5", "method": "Quenched from the melt with the learned potential PET-MAD, and partly relaxed in r²SCAN with the channel's inner planes held. The barriers use this stack's line-up, HSE06 edges for the channel, and dielectric-dependent PBE0 edges for the vibrating glass. The channel is two mirrored halves, whose backs are capped with hydrogen and face each other across a gap.", "check_against_measurements": {"summary": "Barriers for holes were compared with 18 photoemission values from three groups, mostly of simple oxides on GaN. A change of insulator within one group's values was 0.63 eV off, against 1.03 eV for predicting no change, but among the metal oxides alone it was hardly better than predicting no change. Barriers for electrons failed the same check (1.6 eV off, no better than no change), and oxynitrides, the interface's own dipole and the other properties are unchecked.", "properties": {"barrier for holes": {"bar": "missed, with an error in a change of 0.63 eV, where 0.5 was allowed and predicting no change gives 1.03", "least_change_taken_as_resolved": "0.65 eV"}}, "failed": {"barrier for electrons": "an error in a change of 1.63 eV, against a bar of 0.50 and 1.60 for predicting no change"}}, "known_limit": "Against 12 measured cases on GaN and SiC, ten of this method's conduction edges were within about 0.8 eV, as often high as low. MgO's was about 3 eV too low, and that of an oxide of Al and Ti 1.5 eV too high. So a change in the barrier for electrons between insulators was no better than predicting none.", "caveats": ["By our own rule, a cell is partly crystallised if its cations' strongest Bragg peak is over half a perfect crystal's. Glassy ones have 0.15 to 0.4 of it, and some lie between.", "The hybrid's gaps of these glasses can miss those of real films by about 2 eV either way. Silica's is 9.9 eV against a measured 8.9 (Afanas'ev and Stesmans, 2000), and MgO's barriers on GaN are 2.3 eV for holes and 0.1 for electrons, against a measured 1.2 and 2.8 (Supardan and colleagues, 2019)."], "quench_ps": 13.8, "partly_crystallised": false, "strongest_bragg_peak_of_the_cations": 0.114, "barriers_ev": {"electrons": 4.284, "holes": 3.213}, "r2scan_gap_at_one_k_point_ev": 2.43, "largest_force_left_ev_angstrom": 0.21, "structure_from_learned_potential": {"lattice_angstrom": [[9.567, 5.524, 0.0], [-9.567, 5.524, 0.0], [0.0, 0.0, 48.572]], "sites_fractional": [["Ga", 0.9956, 0.4996, 0.5773], ["Ga", 0.1695, 0.8431, 0.5773], ["Ga", 0.9966, 0.9948, 0.5769], ["Ga", 0.1659, 0.3327, 0.5788], ["Ga", 0.3311, 0.6767, 0.5793], ["Ga", 0.3329, 0.1676, 0.5782], ["Ga", 0.501, 0.5143, 0.5757], ["Ga", 0.6564, 0.8189, 0.5733], ["Ga", 0.4973, 0.9968, 0.5801], ["Ga", 0.6647, 0.3346, 0.5774], ["Ga", 0.8375, 0.6701, 0.5758], ["Ga", 0.8327, 0.1628, 0.5776], ["N", 0.1614, 0.6696, 0.5648], ["N", 0.3403, 0.0048, 0.5639], ["N", 0.1628, 0.1638, 0.5652], ["N", 0.3291, 0.5052, 0.5654], ["N", 0.5012, 0.8369, 0.5635], ["N", 0.4972, 0.3408, 0.5658], ["N", 0.6711, 0.6636, 0.5612], ["N", 0.8273, 0.9921, 0.5642], ["N", 0.6666, 0.1663, 0.5653], ["N", 0.8304, 0.5002, 0.5644], ["N", 0.0007, 0.835, 0.5629], ["N", 0.9994, 0.3315, 0.5648], ["Ga", 0.1661, 0.6674, 0.5247], ["Ga", 0.3349, 0.0004, 0.5244], ["Ga", 0.1664, 0.1662, 0.5247], ["Ga", 0.332, 0.5009, 0.5247], ["Ga", 0.4993, 0.8344, 0.5238], ["Ga", 0.4995, 0.334, 0.5247], ["Ga", 0.6676, 0.666, 0.5222], ["Ga", 0.833, 0.9994, 0.5239], ["Ga", 0.6661, 0.1656, 0.5249], ["Ga", 0.8331, 0.4999, 0.5242], ["Ga", 0.0006, 0.8338, 0.5235], ["Ga", 0.0002, 0.3331, 0.5246], ["N", 0.0, 0.5, 0.511], ["N", 0.1667, 0.8333, 0.511], ["N", 0.0, 0.0, 0.511], ["N", 0.1667, 0.3333, 0.511], ["N", 0.3333, 0.6667, 0.511], ["N", 0.3333, 0.1667, 0.511], ["N", 0.5, 0.5, 0.511], ["N", 0.6667, 0.8333, 0.511], ["N", 0.5, 0.0, 0.511], ["N", 0.6667, 0.3333, 0.511], ["N", 0.8333, 0.6667, 0.511], ["N", 0.8333, 0.1667, 0.511], ["Ga", 0.0, 0.5, 0.4707], ["Ga", 0.1667, 0.8333, 0.4707], ["Ga", 0.0, 0.0, 0.4707], ["Ga", 0.1667, 0.3333, 0.4707], ["Ga", 0.3333, 0.6667, 0.4707], ["Ga", 0.3333, 0.1667, 0.4707], ["Ga", 0.5, 0.5, 0.4707], ["Ga", 0.6667, 0.8333, 0.4707], ["Ga", 0.5, 0.0, 0.4707], ["Ga", 0.6667, 0.3333, 0.4707], ["Ga", 0.8333, 0.6667, 0.4707], ["Ga", 0.8333, 0.1667, 0.4707], ["N", 0.1667, 0.6667, 0.4575], ["N", 0.3333, 1.0, 0.4575], ["N", 0.1667, 0.1667, 0.4575], ["N", 0.3333, 0.5, 0.4575], ["N", 0.5, 0.8333, 0.4575], ["N", 0.5, 0.3333, 0.4575], ["N", 0.6667, 0.6667, 0.4575], ["N", 0.8333, 1.0, 0.4575], ["N", 0.6667, 0.1667, 0.4575], ["N", 0.8333, 0.5, 0.4575], ["N", 0.0, 0.8333, 0.4575], ["N", 1.0, 0.3333, 0.4575], ["Ga", 0.1667, 0.6667, 0.4172], ["Ga", 0.3333, 1.0, 0.4172], ["Ga", 0.1667, 0.1667, 0.4172], ["Ga", 0.3333, 0.5, 0.4172], ["Ga", 0.5, 0.8333, 0.4172], ["Ga", 0.5, 0.3333, 0.4172], ["Ga", 0.6667, 0.6667, 0.4172], ["Ga", 0.8333, 1.0, 0.4172], ["Ga", 0.6667, 0.1667, 0.4172], ["Ga", 0.8333, 0.5, 0.4172], ["Ga", 0.0, 0.8333, 0.4172], ["Ga", 1.0, 0.3333, 0.4172], ["N", 0.0, 0.5, 0.4041], ["N", 0.1667, 0.8333, 0.4041], ["N", 0.0, 0.0, 0.4041], ["N", 0.1667, 0.3333, 0.4041], ["N", 0.3333, 0.6667, 0.4041], ["N", 0.3333, 0.1667, 0.4041], ["N", 0.5, 0.5, 0.4041], ["N", 0.6667, 0.8333, 0.4041], ["N", 0.5, 0.0, 0.4041], ["N", 0.6667, 0.3333, 0.4041], ["N", 0.8333, 0.6667, 0.4041], ["N", 0.8333, 0.1667, 0.4041], ["Ga", 0.0, 0.5, 0.3638], ["Ga", 0.1667, 0.8333, 0.3638], ["Ga", 0.0, 0.0, 0.3638], ["Ga", 0.1667, 0.3333, 0.3638], ["Ga", 0.3333, 0.6667, 0.3638], ["Ga", 0.3333, 0.1667, 0.3638], ["Ga", 0.5, 0.5, 0.3638], ["Ga", 0.6667, 0.8333, 0.3638], ["Ga", 0.5, 0.0, 0.3638], ["Ga", 0.6667, 0.3333, 0.3638], ["Ga", 0.8333, 0.6667, 0.3638], ["Ga", 0.8333, 0.1667, 0.3638], ["N", 0.1667, 0.6667, 0.3506], ["N", 0.3333, 1.0, 0.3506], ["N", 0.1667, 0.1667, 0.3506], ["N", 0.3333, 0.5, 0.3506], ["N", 0.5, 0.8333, 0.3506], ["N", 0.5, 0.3333, 0.3506], ["N", 0.6667, 0.6667, 0.3506], ["N", 0.8333, 1.0, 0.3506], ["N", 0.6667, 0.1667, 0.3506], ["N", 0.8333, 0.5, 0.3506], ["N", 0.0, 0.8333, 0.3506], ["N", 1.0, 0.3333, 0.3506], ["H", 0.3333, 1.0, 0.3296], ["H", 0.1667, 0.1667, 0.3296], ["H", 0.3333, 0.5, 0.3296], ["H", 0.5, 0.8333, 0.3296], ["H", 0.6667, 0.6667, 0.3296], ["H", 0.6667, 0.1667, 0.3296], ["H", 0.8333, 0.5, 0.3296], ["H", 0.0, 0.8333, 0.3296], ["H", 1.0, 0.3333, 0.3296], ["Ga", 0.9953, 0.4994, 0.0014], ["Ga", 0.1672, 0.8323, 0.9988], ["Ga", 0.9972, 0.002, 0.0015], ["Ga", 0.1641, 0.3359, 0.0041], ["Ga", 0.3249, 0.6595, 0.0004], ["Ga", 0.3302, 0.1682, 0.9995], ["Ga", 0.4962, 0.4988, 0.0006], ["Ga", 0.658, 0.8314, 0.9997], ["Ga", 0.4999, 0.9983, 0.0023], ["Ga", 0.6562, 0.3209, 0.9998], ["Ga", 0.8264, 0.6635, 0.9982], ["Ga", 0.8332, 0.1653, 0.0008], ["N", 0.1626, 0.6663, 0.0138], ["N", 0.3331, 0.0027, 0.0126], ["N", 0.1625, 0.1659, 0.0147], ["N", 0.3308, 0.4985, 0.0154], ["N", 0.4906, 0.8278, 0.0138], ["N", 0.4959, 0.3319, 0.0133], ["N", 0.6627, 0.6675, 0.0127], ["N", 0.8286, 0.995, 0.0133], ["N", 0.6679, 0.1631, 0.0143], ["N", 0.8225, 0.4945, 0.0122], ["N", 0.9977, 0.8329, 0.0112], ["N", 0.9964, 0.3323, 0.0143], ["Ga", 0.1668, 0.667, 0.0535], ["Ga", 0.333, 0.0005, 0.0531], ["Ga", 0.1667, 0.1664, 0.0543], ["Ga", 0.3339, 0.5005, 0.0545], ["Ga", 0.4987, 0.8321, 0.0537], ["Ga", 0.4994, 0.3332, 0.0533], ["Ga", 0.6664, 0.667, 0.0529], ["Ga", 0.8325, 0.9991, 0.0535], ["Ga", 0.6673, 0.1668, 0.054], ["Ga", 0.8312, 0.4993, 0.0528], ["Ga", 0.9998, 0.8327, 0.0526], ["Ga", 0.9993, 0.3333, 0.0541], ["N", 0.0, 0.5, 0.0666], ["N", 0.1667, 0.8333, 0.0666], ["N", 0.0, 0.0, 0.0666], ["N", 0.1667, 0.3333, 0.0666], ["N", 0.3333, 0.6667, 0.0666], ["N", 0.3333, 0.1667, 0.0666], ["N", 0.5, 0.5, 0.0666], ["N", 0.6667, 0.8333, 0.0666], ["N", 0.5, 0.0, 0.0666], ["N", 0.6667, 0.3333, 0.0666], ["N", 0.8333, 0.6667, 0.0666], ["N", 0.8333, 0.1667, 0.0666], ["Ga", 0.0, 0.5, 0.1069], ["Ga", 0.1667, 0.8333, 0.1069], ["Ga", 0.0, 0.0, 0.1069], ["Ga", 0.1667, 0.3333, 0.1069], ["Ga", 0.3333, 0.6667, 0.1069], ["Ga", 0.3333, 0.1667, 0.1069], ["Ga", 0.5, 0.5, 0.1069], ["Ga", 0.6667, 0.8333, 0.1069], ["Ga", 0.5, 0.0, 0.1069], ["Ga", 0.6667, 0.3333, 0.1069], ["Ga", 0.8333, 0.6667, 0.1069], ["Ga", 0.8333, 0.1667, 0.1069], ["N", 0.1667, 0.6667, 0.1201], ["N", 0.3333, 1.0, 0.1201], ["N", 0.1667, 0.1667, 0.1201], ["N", 0.3333, 0.5, 0.1201], ["N", 0.5, 0.8333, 0.1201], ["N", 0.5, 0.3333, 0.1201], ["N", 0.6667, 0.6667, 0.1201], ["N", 0.8333, 1.0, 0.1201], ["N", 0.6667, 0.1667, 0.1201], ["N", 0.8333, 0.5, 0.1201], ["N", 0.0, 0.8333, 0.1201], ["N", 1.0, 0.3333, 0.1201], ["Ga", 0.1667, 0.6667, 0.1604], ["Ga", 0.3333, 1.0, 0.1604], ["Ga", 0.1667, 0.1667, 0.1604], ["Ga", 0.3333, 0.5, 0.1604], ["Ga", 0.5, 0.8333, 0.1604], ["Ga", 0.5, 0.3333, 0.1604], ["Ga", 0.6667, 0.6667, 0.1604], ["Ga", 0.8333, 1.0, 0.1604], ["Ga", 0.6667, 0.1667, 0.1604], ["Ga", 0.8333, 0.5, 0.1604], ["Ga", 0.0, 0.8333, 0.1604], ["Ga", 1.0, 0.3333, 0.1604], ["N", 0.0, 0.5, 0.1736], ["N", 0.1667, 0.8333, 0.1736], ["N", 0.0, 0.0, 0.1736], ["N", 0.1667, 0.3333, 0.1736], ["N", 0.3333, 0.6667, 0.1736], ["N", 0.3333, 0.1667, 0.1736], ["N", 0.5, 0.5, 0.1736], ["N", 0.6667, 0.8333, 0.1736], ["N", 0.5, 0.0, 0.1736], ["N", 0.6667, 0.3333, 0.1736], ["N", 0.8333, 0.6667, 0.1736], ["N", 0.8333, 0.1667, 0.1736], ["Ga", 0.0, 0.5, 0.2139], ["Ga", 0.1667, 0.8333, 0.2139], ["Ga", 0.0, 0.0, 0.2139], ["Ga", 0.1667, 0.3333, 0.2139], ["Ga", 0.3333, 0.6667, 0.2139], ["Ga", 0.3333, 0.1667, 0.2139], ["Ga", 0.5, 0.5, 0.2139], ["Ga", 0.6667, 0.8333, 0.2139], ["Ga", 0.5, 0.0, 0.2139], ["Ga", 0.6667, 0.3333, 0.2139], ["Ga", 0.8333, 0.6667, 0.2139], ["Ga", 0.8333, 0.1667, 0.2139], ["N", 0.1667, 0.6667, 0.2271], ["N", 0.3333, 1.0, 0.2271], ["N", 0.1667, 0.1667, 0.2271], ["N", 0.3333, 0.5, 0.2271], ["N", 0.5, 0.8333, 0.2271], ["N", 0.5, 0.3333, 0.2271], ["N", 0.6667, 0.6667, 0.2271], ["N", 0.8333, 1.0, 0.2271], ["N", 0.6667, 0.1667, 0.2271], ["N", 0.8333, 0.5, 0.2271], ["N", 0.0, 0.8333, 0.2271], ["N", 1.0, 0.3333, 0.2271], ["H", 0.3333, 1.0, 0.2481], ["H", 0.1667, 0.1667, 0.2481], ["H", 0.3333, 0.5, 0.2481], ["H", 0.5, 0.8333, 0.2481], ["H", 0.6667, 0.6667, 0.2481], ["H", 0.6667, 0.1667, 0.2481], ["H", 0.8333, 0.5, 0.2481], ["H", 0.0, 0.8333, 0.2481], ["H", 1.0, 0.3333, 0.2481], ["O", 0.4619, 0.4839, 0.9638], ["O", 0.8416, 0.1542, 0.9634], ["B", 0.5878, 0.8858, 0.9], ["O", 0.3686, 0.8871, 0.7215], ["O", 0.2916, 0.9953, 0.6521], ["O", 0.7058, 0.5282, 0.8785], ["B", 0.4231, 0.1873, 0.7489], ["O", 0.2806, 0.07, 0.8466], ["O", 0.2425, 0.915, 0.9161], ["B", 0.7663, 0.5929, 0.9386], ["O", 0.4703, 0.1139, 0.9259], ["O", 0.1277, 0.7633, 0.735], ["B", 0.2639, 0.0162, 0.6252], ["O", 0.8595, 0.6404, 0.8358], ["O", 0.8261, 0.5174, 0.93], ["O", 0.3467, 0.6603, 0.7437], ["O", 0.851, 0.1389, 0.6148], ["B", 0.8144, 0.1166, 0.7875], ["O", 0.1871, 0.3279, 0.9629], ["O", 0.6584, 0.3299, 0.6151], ["O", 0.9979, 0.3179, 0.7118], ["B", 0.387, 0.6315, 0.7682], ["O", 0.3057, 0.6086, 0.9641], ["O", 0.9249, 0.9642, 0.6162], ["Si", 0.6952, 0.2478, 0.7585], ["B", 0.1816, 0.8127, 0.9358], ["O", 0.3546, 0.3208, 0.8119], ["B", 0.3435, 0.0492, 0.9127], ["O", 0.3607, 0.8158, 0.608], ["B", 0.2398, 0.8699, 0.6646], ["O", 0.0632, 0.0129, 0.8261], ["O", 0.2037, 0.8472, 0.9627], ["O", 0.614, 0.1803, 0.6563], ["Si", 0.9764, 0.5282, 0.9349], ["O", 0.0582, 0.4503, 0.8696], ["B", 0.0803, 0.4812, 0.6278], ["B", 0.1747, 0.4638, 0.8576], ["O", 0.2359, 0.3155, 0.6626], ["B", 0.2738, 0.7282, 0.6276], ["B", 0.9784, 0.3637, 0.8902], ["O", 0.9764, 0.4086, 0.9158], ["O", 0.6974, 0.0172, 0.8955], ["B", 0.6137, 0.5274, 0.8978], ["O", 0.2161, 0.5892, 0.6194], ["O", 0.2635, 0.0875, 0.7982], ["O", 0.4809, 0.7586, 0.6961], ["O", 0.9852, 0.9787, 0.7441], ["O", 0.405, 0.2713, 0.7675], ["B", 0.3447, 0.227, 0.7925], ["B", 0.2334, 0.0837, 0.8719], ["B", 0.5273, 0.1244, 0.9507], ["O", 0.3081, 0.4771, 0.9189], ["O", 0.5934, 0.8794, 0.7432], ["O", 0.0908, 0.7308, 0.8207], ["O", 0.3327, 0.1271, 0.7276], ["O", 0.9705, 0.4715, 0.6146], ["O", 0.5555, 0.7823, 0.8813], ["B", 0.2552, 0.3624, 0.689], ["B", 0.8776, 0.9736, 0.7589], ["O", 0.8819, 0.9703, 0.7013], ["O", 0.654, 0.9083, 0.8393], ["O", 0.5628, 0.0693, 0.6181], ["B", 0.1055, 0.4498, 0.7066], ["O", 0.0978, 0.6816, 0.9258], ["O", 0.8843, 0.0036, 0.8544], ["B", 0.8552, 0.234, 0.7125], ["B", 0.9161, 0.1137, 0.9488], ["O", 0.6293, 0.8534, 0.9633], ["O", 0.8828, 0.0959, 0.7658], ["O", 0.7172, 0.8044, 0.6383], ["O", 0.5423, 0.6727, 0.6046], ["B", 0.177, 0.7449, 0.8407], ["O", 0.2647, 0.1565, 0.9635], ["O", 0.9912, 0.4846, 0.9652], ["O", 0.1566, 0.9066, 0.6115], ["O", 0.3232, 0.1276, 0.8935], ["O", 0.3462, 0.1458, 0.6149], ["O", 0.7733, 0.2532, 0.7304], ["B", 0.9998, 0.0083, 0.7166], ["B", 0.6266, 0.7996, 0.857], ["B", 0.4581, 0.4483, 0.8211], ["B", 0.8293, 0.8202, 0.6228], ["O", 0.2651, 0.7639, 0.8578], ["O", 0.7651, 0.8479, 0.7668], ["B", 0.9479, 0.6599, 0.815], ["O", 0.021, 0.0861, 0.9621], ["Si", 0.4473, 0.7999, 0.7259], ["O", 0.5261, 0.0013, 0.9626], ["B", 0.5791, 0.7206, 0.6309], ["O", 0.1891, 0.8555, 0.6906], ["O", 0.9426, 0.5344, 0.7461], ["O", 0.313, 0.3111, 0.7075], ["O", 0.9117, 0.623, 0.7885], ["O", 0.8092, 0.6748, 0.9615], ["B", 0.6164, 0.2145, 0.6287], ["O", 0.5805, 0.24, 0.966], ["O", 0.4796, 0.4765, 0.8886], ["O", 0.9076, 0.0939, 0.9214], ["O", 0.5106, 0.8611, 0.9234], ["O", 0.272, 0.4434, 0.8708], ["B", 0.2577, 0.1731, 0.7133], ["O", 0.2284, 0.4645, 0.6975], ["B", 0.1659, 0.1899, 0.9608], ["O", 0.8361, 0.7139, 0.6124], ["O", 0.8408, 0.0889, 0.8133], ["O", 0.4247, 0.5507, 0.8238], ["B", 0.2993, 0.5294, 0.8136], ["O", 0.0802, 0.3916, 0.647], ["B", 0.832, 0.1124, 0.9007], ["O", 0.7404, 0.4015, 0.7711], ["B", 0.5645, 0.0449, 0.6475], ["O", 0.1856, 0.4896, 0.8297], ["B", 0.2298, 0.8373, 0.7157], ["O", 0.6573, 0.5836, 0.9231], ["O", 0.1936, 0.3153, 0.6153], ["B", 0.5002, 0.7984, 0.6697], ["O", 0.1259, 0.0806, 0.7042], ["O", 0.1004, 0.5696, 0.7104], ["B", 0.0559, 0.6224, 0.7311], ["B", 0.3553, 0.4696, 0.8934], ["O", 0.7307, 0.171, 0.7832], ["O", 0.6791, 0.7161, 0.8506], ["B", 0.6289, 0.8055, 0.7614], ["O", 0.5302, 0.1624, 0.7524], ["B", 0.8638, 0.0577, 0.6837], ["O", 0.5273, 0.6878, 0.7741], ["Si", 0.33, 0.4882, 0.9516], ["O", 0.2358, 0.7544, 0.6526], ["O", 0.9063, 0.0694, 0.6572], ["B", 0.7918, 0.0011, 0.8349], ["B", 0.0155, 0.0264, 0.8515], ["B", 0.891, 0.0647, 0.6296], ["O", 0.5392, 0.9335, 0.6622], ["Si", 0.7045, 0.5855, 0.848], ["B", 0.8658, 0.5223, 0.7689], ["O", 0.5857, 0.468, 0.8282], ["O", 0.285, 0.5516, 0.7864], ["O", 0.8941, 0.2257, 0.8839], ["O", 0.1, 0.0628, 0.8743], ["B", 0.1713, 0.3424, 0.6414], ["B", 0.5577, 0.9011, 0.9495], ["O", 0.7986, 0.1254, 0.6941], ["O", 0.4812, 0.7012, 0.65], ["B", 0.2023, 0.0542, 0.8236]]}, "structure_after_r2scan": {"lattice_angstrom": [[9.567, 5.524, 0.0], [-9.567, 5.524, 0.0], [0.0, 0.0, 48.572]], "sites_fractional": [["Ga", 0.9992, 0.4994, 0.5778], ["Ga", 0.1709, 0.8427, 0.5777], ["Ga", 0.9968, 0.9944, 0.5759], ["Ga", 0.169, 0.3338, 0.5786], ["Ga", 0.3351, 0.6792, 0.5795], ["Ga", 0.3326, 0.165, 0.5784], ["Ga", 0.5019, 0.5089, 0.5739], ["Ga", 0.6575, 0.8193, 0.5742], ["Ga", 0.4977, 0.9943, 0.5811], ["Ga", 0.6664, 0.3335, 0.5775], ["Ga", 0.8389, 0.6691, 0.576], ["Ga", 0.8357, 0.1621, 0.5785], ["N", 0.1643, 0.6699, 0.5651], ["N", 0.3413, 0.0039, 0.564], ["N", 0.1642, 0.1642, 0.5651], ["N", 0.3329, 0.5069, 0.5654], ["N", 0.5026, 0.8367, 0.563], ["N", 0.4979, 0.3367, 0.5654], ["N", 0.6722, 0.6625, 0.5615], ["N", 0.8277, 0.992, 0.5641], ["N", 0.6683, 0.1648, 0.566], ["N", 0.8334, 0.4995, 0.5647], ["N", 0.0025, 0.8346, 0.5628], ["N", 0.0013, 0.3314, 0.565], ["Ga", 0.1664, 0.6676, 0.5249], ["Ga", 0.3352, 0.0001, 0.5246], ["Ga", 0.1666, 0.1664, 0.5246], ["Ga", 0.3322, 0.5015, 0.5245], ["Ga", 0.4996, 0.8347, 0.5238], ["Ga", 0.4995, 0.3329, 0.5244], ["Ga", 0.6681, 0.6665, 0.5224], ["Ga", 0.8325, 0.9994, 0.524], ["Ga", 0.6662, 0.1649, 0.5253], ["Ga", 0.8336, 0.5, 0.5244], ["Ga", 0.0009, 0.8337, 0.5235], ["Ga", 0.0001, 0.3329, 0.5247], ["N", 0.0, 0.5, 0.511], ["N", 0.1667, 0.8333, 0.511], ["N", 0.0, 0.0, 0.511], ["N", 0.1667, 0.3333, 0.511], ["N", 0.3333, 0.6667, 0.511], ["N", 0.3333, 0.1667, 0.511], ["N", 0.5, 0.5, 0.511], ["N", 0.6667, 0.8333, 0.511], ["N", 0.5, 0.0, 0.511], ["N", 0.6667, 0.3333, 0.511], ["N", 0.8333, 0.6667, 0.511], ["N", 0.8333, 0.1667, 0.511], ["Ga", 0.0, 0.5, 0.4707], ["Ga", 0.1667, 0.8333, 0.4707], ["Ga", 0.0, 0.0, 0.4707], ["Ga", 0.1667, 0.3333, 0.4707], ["Ga", 0.3333, 0.6667, 0.4707], ["Ga", 0.3333, 0.1667, 0.4707], ["Ga", 0.5, 0.5, 0.4707], ["Ga", 0.6667, 0.8333, 0.4707], ["Ga", 0.5, 0.0, 0.4707], ["Ga", 0.6667, 0.3333, 0.4707], ["Ga", 0.8333, 0.6667, 0.4707], ["Ga", 0.8333, 0.1667, 0.4707], ["N", 0.1667, 0.6667, 0.4575], ["N", 0.3333, 1.0, 0.4575], ["N", 0.1667, 0.1667, 0.4575], ["N", 0.3333, 0.5, 0.4575], ["N", 0.5, 0.8333, 0.4575], ["N", 0.5, 0.3333, 0.4575], ["N", 0.6667, 0.6667, 0.4575], ["N", 0.8333, 1.0, 0.4575], ["N", 0.6667, 0.1667, 0.4575], ["N", 0.8333, 0.5, 0.4575], ["N", 0.0, 0.8333, 0.4575], ["N", 1.0, 0.3333, 0.4575], ["Ga", 0.1667, 0.6667, 0.4172], ["Ga", 0.3333, 1.0, 0.4172], ["Ga", 0.1667, 0.1667, 0.4172], ["Ga", 0.3333, 0.5, 0.4172], ["Ga", 0.5, 0.8333, 0.4172], ["Ga", 0.5, 0.3333, 0.4172], ["Ga", 0.6667, 0.6667, 0.4172], ["Ga", 0.8333, 1.0, 0.4172], ["Ga", 0.6667, 0.1667, 0.4172], ["Ga", 0.8333, 0.5, 0.4172], ["Ga", 0.0, 0.8333, 0.4172], ["Ga", 1.0, 0.3333, 0.4172], ["N", 0.0, 0.5, 0.4041], ["N", 0.1667, 0.8333, 0.4041], ["N", 0.0, 0.0, 0.4041], ["N", 0.1667, 0.3333, 0.4041], ["N", 0.3333, 0.6667, 0.4041], ["N", 0.3333, 0.1667, 0.4041], ["N", 0.5, 0.5, 0.4041], ["N", 0.6667, 0.8333, 0.4041], ["N", 0.5, 0.0, 0.4041], ["N", 0.6667, 0.3333, 0.4041], ["N", 0.8333, 0.6667, 0.4041], ["N", 0.8333, 0.1667, 0.4041], ["Ga", 0.0, 0.5, 0.3638], ["Ga", 0.1667, 0.8333, 0.3638], ["Ga", 0.0, 0.0, 0.3638], ["Ga", 0.1667, 0.3333, 0.3638], ["Ga", 0.3333, 0.6667, 0.3638], ["Ga", 0.3333, 0.1667, 0.3638], ["Ga", 0.5, 0.5, 0.3638], ["Ga", 0.6667, 0.8333, 0.3638], ["Ga", 0.5, 0.0, 0.3638], ["Ga", 0.6667, 0.3333, 0.3638], ["Ga", 0.8333, 0.6667, 0.3638], ["Ga", 0.8333, 0.1667, 0.3638], ["N", 0.1667, 0.6667, 0.3506], ["N", 0.3333, 1.0, 0.3506], ["N", 0.1667, 0.1667, 0.3506], ["N", 0.3333, 0.5, 0.3506], ["N", 0.5, 0.8333, 0.3506], ["N", 0.5, 0.3333, 0.3506], ["N", 0.6667, 0.6667, 0.3506], ["N", 0.8333, 1.0, 0.3506], ["N", 0.6667, 0.1667, 0.3506], ["N", 0.8333, 0.5, 0.3506], ["N", 0.0, 0.8333, 0.3506], ["N", 1.0, 0.3333, 0.3506], ["H", 0.3333, 1.0, 0.3296], ["H", 0.1667, 0.1667, 0.3296], ["H", 0.3333, 0.5, 0.3296], ["H", 0.5, 0.8333, 0.3296], ["H", 0.6667, 0.6667, 0.3296], ["H", 0.6667, 0.1667, 0.3296], ["H", 0.8333, 0.5, 0.3296], ["H", 0.0, 0.8333, 0.3296], ["H", 1.0, 0.3333, 0.3296], ["Ga", 0.9978, 0.5012, 0.9993], ["Ga", 0.1711, 0.835, 0.9986], ["Ga", 0.0006, 0.0032, 0.0016], ["Ga", 0.168, 0.3374, 0.0041], ["Ga", 0.329, 0.6618, 0.0], ["Ga", 0.3349, 0.1687, 0.9998], ["Ga", 0.5, 0.5, 0.0014], ["Ga", 0.6619, 0.832, 0.9991], ["Ga", 0.5034, 0.9993, 0.0015], ["Ga", 0.6588, 0.3228, 0.9994], ["Ga", 0.831, 0.6698, 0.9992], ["Ga", 0.8356, 0.1651, 0.0002], ["N", 0.1649, 0.6669, 0.0129], ["N", 0.3375, 0.0037, 0.0127], ["N", 0.1667, 0.1679, 0.0148], ["N", 0.3337, 0.5003, 0.0153], ["N", 0.4945, 0.8296, 0.0134], ["N", 0.4993, 0.3328, 0.0136], ["N", 0.6649, 0.669, 0.0134], ["N", 0.8318, 0.9963, 0.0132], ["N", 0.6712, 0.1645, 0.0139], ["N", 0.8262, 0.4973, 0.0114], ["N", 0.0036, 0.8362, 0.012], ["N", 0.9992, 0.3347, 0.0133], ["Ga", 0.1667, 0.6669, 0.053], ["Ga", 0.3338, 0.0006, 0.0531], ["Ga", 0.1671, 0.1667, 0.0543], ["Ga", 0.3341, 0.5008, 0.0545], ["Ga", 0.4991, 0.8324, 0.0534], ["Ga", 0.4998, 0.3332, 0.0534], ["Ga", 0.6665, 0.6674, 0.0533], ["Ga", 0.8326, 0.9991, 0.0534], ["Ga", 0.6675, 0.1667, 0.0537], ["Ga", 0.8318, 0.4995, 0.0525], ["Ga", 0.0008, 0.8335, 0.0529], ["Ga", 0.9993, 0.3337, 0.0536], ["N", 0.0, 0.5, 0.0666], ["N", 0.1667, 0.8333, 0.0666], ["N", 0.0, 0.0, 0.0666], ["N", 0.1667, 0.3333, 0.0666], ["N", 0.3333, 0.6667, 0.0666], ["N", 0.3333, 0.1667, 0.0666], ["N", 0.5, 0.5, 0.0666], ["N", 0.6667, 0.8333, 0.0666], ["N", 0.5, 0.0, 0.0666], ["N", 0.6667, 0.3333, 0.0666], ["N", 0.8333, 0.6667, 0.0666], ["N", 0.8333, 0.1667, 0.0666], ["Ga", 0.0, 0.5, 0.1069], ["Ga", 0.1667, 0.8333, 0.1069], ["Ga", 0.0, 0.0, 0.1069], ["Ga", 0.1667, 0.3333, 0.1069], ["Ga", 0.3333, 0.6667, 0.1069], ["Ga", 0.3333, 0.1667, 0.1069], ["Ga", 0.5, 0.5, 0.1069], ["Ga", 0.6667, 0.8333, 0.1069], ["Ga", 0.5, 0.0, 0.1069], ["Ga", 0.6667, 0.3333, 0.1069], ["Ga", 0.8333, 0.6667, 0.1069], ["Ga", 0.8333, 0.1667, 0.1069], ["N", 0.1667, 0.6667, 0.1201], ["N", 0.3333, 1.0, 0.1201], ["N", 0.1667, 0.1667, 0.1201], ["N", 0.3333, 0.5, 0.1201], ["N", 0.5, 0.8333, 0.1201], ["N", 0.5, 0.3333, 0.1201], ["N", 0.6667, 0.6667, 0.1201], ["N", 0.8333, 1.0, 0.1201], ["N", 0.6667, 0.1667, 0.1201], ["N", 0.8333, 0.5, 0.1201], ["N", 0.0, 0.8333, 0.1201], ["N", 1.0, 0.3333, 0.1201], ["Ga", 0.1667, 0.6667, 0.1604], ["Ga", 0.3333, 1.0, 0.1604], ["Ga", 0.1667, 0.1667, 0.1604], ["Ga", 0.3333, 0.5, 0.1604], ["Ga", 0.5, 0.8333, 0.1604], ["Ga", 0.5, 0.3333, 0.1604], ["Ga", 0.6667, 0.6667, 0.1604], ["Ga", 0.8333, 1.0, 0.1604], ["Ga", 0.6667, 0.1667, 0.1604], ["Ga", 0.8333, 0.5, 0.1604], ["Ga", 0.0, 0.8333, 0.1604], ["Ga", 1.0, 0.3333, 0.1604], ["N", 0.0, 0.5, 0.1736], ["N", 0.1667, 0.8333, 0.1736], ["N", 0.0, 0.0, 0.1736], ["N", 0.1667, 0.3333, 0.1736], ["N", 0.3333, 0.6667, 0.1736], ["N", 0.3333, 0.1667, 0.1736], ["N", 0.5, 0.5, 0.1736], ["N", 0.6667, 0.8333, 0.1736], ["N", 0.5, 0.0, 0.1736], ["N", 0.6667, 0.3333, 0.1736], ["N", 0.8333, 0.6667, 0.1736], ["N", 0.8333, 0.1667, 0.1736], ["Ga", 0.0, 0.5, 0.2139], ["Ga", 0.1667, 0.8333, 0.2139], ["Ga", 0.0, 0.0, 0.2139], ["Ga", 0.1667, 0.3333, 0.2139], ["Ga", 0.3333, 0.6667, 0.2139], ["Ga", 0.3333, 0.1667, 0.2139], ["Ga", 0.5, 0.5, 0.2139], ["Ga", 0.6667, 0.8333, 0.2139], ["Ga", 0.5, 0.0, 0.2139], ["Ga", 0.6667, 0.3333, 0.2139], ["Ga", 0.8333, 0.6667, 0.2139], ["Ga", 0.8333, 0.1667, 0.2139], ["N", 0.1667, 0.6667, 0.2271], ["N", 0.3333, 1.0, 0.2271], ["N", 0.1667, 0.1667, 0.2271], ["N", 0.3333, 0.5, 0.2271], ["N", 0.5, 0.8333, 0.2271], ["N", 0.5, 0.3333, 0.2271], ["N", 0.6667, 0.6667, 0.2271], ["N", 0.8333, 1.0, 0.2271], ["N", 0.6667, 0.1667, 0.2271], ["N", 0.8333, 0.5, 0.2271], ["N", 0.0, 0.8333, 0.2271], ["N", 1.0, 0.3333, 0.2271], ["H", 0.3333, 1.0, 0.2481], ["H", 0.1667, 0.1667, 0.2481], ["H", 0.3333, 0.5, 0.2481], ["H", 0.5, 0.8333, 0.2481], ["H", 0.6667, 0.6667, 0.2481], ["H", 0.6667, 0.1667, 0.2481], ["H", 0.8333, 0.5, 0.2481], ["H", 0.0, 0.8333, 0.2481], ["H", 1.0, 0.3333, 0.2481], ["O", 0.4746, 0.4896, 0.9644], ["O", 0.8487, 0.1546, 0.9626], ["B", 0.6513, 0.941, 0.8978], ["O", 0.4427, 0.9119, 0.7238], ["O", 0.2901, 0.999, 0.6536], ["O", 0.7507, 0.6074, 0.8809], ["B", 0.5014, 0.2437, 0.7433], ["O", 0.3468, 0.1239, 0.8371], ["O", 0.2438, 0.93, 0.9155], ["B", 0.7692, 0.6311, 0.9416], ["O", 0.48, 0.1153, 0.9251], ["O", 0.209, 0.7974, 0.7404], ["B", 0.2621, 0.0105, 0.6262], ["O", 0.9269, 0.6971, 0.8407], ["O", 0.806, 0.5315, 0.9363], ["O", 0.4334, 0.6884, 0.7459], ["O", 0.8687, 0.1415, 0.6153], ["B", 0.8867, 0.1973, 0.7842], ["O", 0.199, 0.3341, 0.963], ["O", 0.6599, 0.3375, 0.6151], ["O", 0.0742, 0.3474, 0.7096], ["B", 0.464, 0.6826, 0.7729], ["O", 0.317, 0.6136, 0.9636], ["O", 0.9346, 0.9617, 0.6147], ["Si", 0.7777, 0.3266, 0.7497], ["B", 0.1783, 0.8325, 0.936], ["O", 0.4437, 0.401, 0.8038], ["B", 0.3626, 0.0491, 0.9091], ["O", 0.376, 0.8321, 0.6079], ["B", 0.2706, 0.8841, 0.6673], ["O", 0.1348, 0.0937, 0.818], ["O", 0.2165, 0.8635, 0.9627], ["O", 0.6209, 0.1995, 0.6577], ["Si", 0.9601, 0.547, 0.9349], ["O", 0.1125, 0.5156, 0.8731], ["B", 0.1021, 0.4944, 0.6283], ["B", 0.2171, 0.5081, 0.8597], ["O", 0.2817, 0.3485, 0.6607], ["B", 0.2959, 0.746, 0.6284], ["B", 0.0133, 0.4152, 0.8897], ["O", 0.9516, 0.4438, 0.9106], ["O", 0.7584, 0.0749, 0.8944], ["B", 0.6444, 0.5842, 0.8985], ["O", 0.2351, 0.6072, 0.6192], ["O", 0.3344, 0.1666, 0.7899], ["O", 0.5576, 0.7915, 0.6972], ["O", 0.041, 0.0245, 0.7452], ["O", 0.5011, 0.3411, 0.7609], ["B", 0.4296, 0.3038, 0.7849], ["B", 0.2921, 0.1035, 0.8633], ["B", 0.5332, 0.1268, 0.9502], ["O", 0.326, 0.4802, 0.9191], ["O", 0.6716, 0.9148, 0.7446], ["O", 0.1406, 0.7551, 0.8194], ["O", 0.3904, 0.1619, 0.7267], ["O", 0.9881, 0.4748, 0.6153], ["O", 0.6282, 0.8431, 0.8782], ["B", 0.3151, 0.3969, 0.6869], ["B", 0.9454, 0.033, 0.7616], ["O", 0.9383, 0.0313, 0.7034], ["O", 0.724, 0.982, 0.8372], ["O", 0.5797, 0.0818, 0.6204], ["B", 0.1818, 0.4834, 0.7093], ["O", 0.0724, 0.7066, 0.9272], ["O", 0.9586, 0.0746, 0.8484], ["B", 0.9321, 0.2898, 0.7069], ["B", 0.9377, 0.1296, 0.949], ["O", 0.6384, 0.8568, 0.9628], ["O", 0.9518, 0.1584, 0.7649], ["O", 0.7372, 0.8099, 0.6405], ["O", 0.5613, 0.7004, 0.6056], ["B", 0.2294, 0.7915, 0.8399], ["O", 0.2766, 0.1632, 0.9635], ["O", 0.9955, 0.4934, 0.9627], ["O", 0.1604, 0.895, 0.613], ["O", 0.3745, 0.1144, 0.8846], ["O", 0.3415, 0.1391, 0.6149], ["O", 0.8596, 0.3334, 0.722], ["B", 0.0549, 0.0554, 0.7177], ["B", 0.6999, 0.8701, 0.8536], ["B", 0.5283, 0.5091, 0.8205], ["B", 0.8409, 0.8196, 0.6232], ["O", 0.3196, 0.834, 0.8575], ["O", 0.8404, 0.9154, 0.7745], ["B", 0.9963, 0.6951, 0.818], ["O", 0.0326, 0.0935, 0.9632], ["Si", 0.5255, 0.8283, 0.7276], ["O", 0.5369, 0.006, 0.9619], ["B", 0.5995, 0.7424, 0.6321], ["O", 0.2554, 0.88, 0.6949], ["O", 0.0567, 0.5822, 0.7617], ["O", 0.3719, 0.3388, 0.7038], ["O", 0.9271, 0.6376, 0.7944], ["O", 0.8212, 0.7167, 0.9638], ["B", 0.6229, 0.2259, 0.6298], ["O", 0.5804, 0.2403, 0.966], ["O", 0.5109, 0.5114, 0.8885], ["O", 0.9602, 0.1402, 0.9216], ["O", 0.5674, 0.907, 0.9204], ["O", 0.2935, 0.4556, 0.8713], ["B", 0.3133, 0.2028, 0.7117], ["O", 0.302, 0.5059, 0.6971], ["B", 0.1779, 0.1958, 0.9611], ["O", 0.8411, 0.71, 0.6126], ["O", 0.8953, 0.1741, 0.8114], ["O", 0.4756, 0.5911, 0.8294], ["B", 0.3598, 0.5852, 0.8179], ["O", 0.1113, 0.412, 0.6481], ["B", 0.8935, 0.1647, 0.9001], ["O", 0.8124, 0.4821, 0.7586], ["B", 0.5846, 0.0657, 0.6499], ["O", 0.2437, 0.5547, 0.833], ["B", 0.3034, 0.8653, 0.7195], ["O", 0.6755, 0.6392, 0.9243], ["O", 0.2098, 0.3283, 0.6147], ["B", 0.5424, 0.8276, 0.6716], ["O", 0.1787, 0.11, 0.7044], ["O", 0.1744, 0.5944, 0.7192], ["B", 0.1449, 0.6554, 0.7408], ["B", 0.379, 0.4847, 0.8936], ["O", 0.8205, 0.2662, 0.7761], ["O", 0.7521, 0.7892, 0.8451], ["B", 0.7046, 0.8595, 0.767], ["O", 0.6145, 0.2268, 0.7429], ["B", 0.9199, 0.0999, 0.6819], ["O", 0.6012, 0.7513, 0.7818], ["Si", 0.3428, 0.493, 0.9518], ["O", 0.2653, 0.7702, 0.6542], ["O", 0.9471, 0.0733, 0.6559], ["B", 0.8599, 0.077, 0.8314], ["B", 0.084, 0.0844, 0.8444], ["B", 0.9138, 0.0681, 0.629], ["O", 0.5674, 0.9609, 0.666], ["Si", 0.7674, 0.653, 0.8489], ["B", 0.9355, 0.5712, 0.7715], ["O", 0.6546, 0.5304, 0.8291], ["O", 0.3555, 0.6134, 0.7906], ["O", 0.969, 0.2785, 0.8838], ["O", 0.1596, 0.0845, 0.8668], ["B", 0.2018, 0.3637, 0.641], ["B", 0.5841, 0.9197, 0.9482], ["O", 0.869, 0.1872, 0.6873], ["O", 0.5034, 0.7323, 0.6507], ["B", 0.2718, 0.1269, 0.8151]]}, "definitions": "The barrier for holes is the channel's valence edge less the insulator's, and that for electrons is the insulator's conduction edge less the channel's. By our own rule, the glass's valence edge passes over one filled level for every 20 anions, which in oxides usually puts it 0.2 to 0.7 eV under the highest, and with nitrogen can put it further. Its conduction edge passes over up to as many empty levels that are spread over fewer than ten atoms.", "run_times": ["r²SCAN and HSE06 on the channel's crystal (4 atoms): 11 s on 16 vCPUs (Intel Xeon).", "melt, quench and vibrations of the glass with PET-MAD, 6 runs (130 atoms): 2,673 to 3,858 s each on 4 vCPUs (AMD EPYC).", "r²SCAN relaxation of the glass in the DFT code, 6 runs (130 atoms): 301 to 851 s each on 16 vCPUs (AMD EPYC).", "levels of the glass in the DFT code, once with HSE06 and twice with dielectric-dependent PBE0, 6 runs (130 atoms): 257 to 444 s each on 16 vCPUs (AMD EPYC).", "melt and quench of the insulator on the channel with PET-MAD, 10 runs (312 atoms): 668 to 2,491 s each on 16 vCPUs (AMD EPYC, Intel Xeon).", "r²SCAN relaxation of the stack in the DFT code, 10 runs (402 atoms): 448 to 689 s each on 16 vCPUs (AMD EPYC, Intel Xeon)."]}